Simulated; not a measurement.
{"material": "amorphous SiO₂/largely crystalline HfO₂ with an oxide layer of 75% La and 25% Al", "family": "dipole layers between amorphous silica and largely crystalline hafnia", "design": {"dopant": "La", "codopant": "Al", "share": 25}, "added_cations_1e14_per_cm2": {"Al": 1.81, "La": 5.44}, "method": "Learned potentials made this structure. NEP89 quenched the two films, and PET-MAD relaxed them, and then, with every mass set to 25 u, melted the middle of the stack at 5000 K, held it at 3200 K for 4.5 ps, cooled it to 1400 K in 9 ps and then to 100 K, and relaxed it. r²SCAN at 500 eV (PAW, Γ point, dipole correction) then relaxed it for up to 12 steps, towards 0.12 eV/Å. Atoms tagged 0 stayed where the potentials put them, and those tagged 2 moved as one body. The undoped stacks' and crystalline oxides' values were calculated beforehand in the DFT code, with the same PAW files. A threshold shift is the vacuum step of a blank, which is the same stack with a layer of HfO₂, less this stack's.", "check_against_measurements": "This method missed its check: for six elements, differences between mean shifts were 0.32 V off, where 0.25 was allowed and predicting no change gives 0.44. That supports a large change's direction, and not its size. The other quantities are unchecked. Measured with Al alone, in other stacks: +40 mV for each 10¹⁴/cm² (Suarez-Segovia et al., IEEE Electron Device Letters), and +0.12 V for 0.56 nm of its oxide (Zheng et al., IEEE Transactions on Electron Devices, 2022).", "limits": "There is no silicon channel, gate metal or fixed charge, and the layer was put at the interface by hand. The potentials have no explicit long-range electrostatics. PET-MAD's energies favour large dipoles more than r²SCAN's do, so it probably exaggerates differences between layers. The slab's free faces can set its gap. The melt's height is fixed by an assumed volume for each oxide, which the added thickness mostly repeats.", "note": "This is one small glass. Its step scatters from glass to glass by 0.6 to 1.2 V, depending on the layer, so only the mean of many is a prediction. A state's shares are as the DFT code divides it among the atoms, and another division would give other shares.", "zero_of_the_shifts": "The blank only adds HfO₂ to HfO₂, which should shift nothing, yet its vacuum step lies 0.26 ± 0.05 V from that of the stack with no layer, for an unknown cause. So the zero of these shifts is unsure by about that much, and those from the blank were mostly more negative than the measured ones.", "threshold_shift_of_all_cells_V": {"mean": -0.486, "standard_error": 0.073, "cells": 128, "mean_from_the_stack_with_no_layer": -0.221}, "r2SCAN": {"vacuum_step_hafnia_less_silica_eV": -0.525, "slab_gap_eV": 3.998, "highest_filled_state_shares": {"Si": 0.0, "O": 0.95, "Hf": 0.05, "La": 0.0, "Al": 0.0}, "lowest_empty_state_shares": {"Si": 0.01, "O": 0.35, "Hf": 0.07, "La": 0.56, "Al": 0.01}, "threshold_shift_V": -1.075, "largest_force_left_eV_per_angstrom": 0.111, "dopants": {"Al": {"effective_coordination_number": 3.94, "oxygen_bond_angstrom": 1.766, "share_of_its_oxygens_on_Si": 0.43, "share_of_its_oxygens_on_Hf": 0.43}, "La": {"effective_coordination_number": 5.19, "oxygen_bond_angstrom": 2.404, "share_of_its_oxygens_on_Si": 0.33, "share_of_its_oxygens_on_Hf": 0.57}}, "Si_O_Si_bridges": 43, "oxygens_on_one_Si": 10, "O_O_bonds": 0}, "structure_from_the_learned_potentials": {"cell_angstrom": [10.5, 10.5, 29.0], "elements": "Si Si Si Si O Si O O O O O O O O Si O Si O O O O Si Si O Si O Si Si O Si O Si O O Si O O Si Si O Si O O O Si O Si O O O O O O O O Si O O O Si O O O O O O Si O O O Si O O O O Hf Hf Hf O O Hf O Hf O Hf O O Hf O O Hf Hf O O Hf Hf O O Hf Hf O O O O Hf O O Hf O Hf O O Hf O O O O O O O Hf O O O O Hf Hf O O O O O Hf Hf O O O O O O O O Hf Hf O O O La La Al La O O O O O La O O O Al La O La", "tags": "10110101010010101001100110010000001010010001110011011111001011010101111012222222211112211112212111111122111221212121221211121121221112221212222211111111111111111111", "positions_angstrom": [[5.639, 1.288, 11.017], [0.029, 0.477, 6.233], [2.565, 4.629, 11.859], [1.38, 0.92, 9.85], [0.359, 4.674, 5.594], [9.96, 3.307, 10.647], [9.82, 3.483, 7.616], [1.679, 3.423, 12.433], [0.684, 6.24, 7.803], [7.247, 1.17, 11.025], [0.181, 1.954, 5.581], [3.672, 9.9, 7.885], [10.448, 7.125, 10.292], [10.15, 7.222, 5.605], [4.582, 3.9, 9.547], [7.643, 7.976, 5.682], [10.37, 5.937, 9.188], [6.54, 6.491, 7.481], [8.519, 3.264, 5.313], [5.121, 0.114, 9.997], [3.241, 9.607, 13.22], [5.299, 6.483, 8.492], [2.772, 0.63, 7.283], [4.377, 4.823, 15.537], [8.248, 10.478, 11.423], [7.267, 3.893, 7.535], [9.726, 9.904, 8.754], [3.127, 5.361, 14.659], [4.418, 3.445, 7.984], [9.18, 8.419, 6.109], [9.658, 9.838, 5.433], [4.358, 3.107, 6.414], [4.987, 6.878, 5.402], [2.139, 1.494, 8.512], [0.67, 7.156, 11.784], [1.559, 10.446, 6.441], [7.782, 2.026, 13.968], [0.732, 6.16, 6.173], [6.57, 6.749, 5.892], [5.239, 8.02, 9.079], [3.713, 6.039, 6.065], [9.44, 8.628, 7.728], [3.912, 6.239, 7.669], [5.355, 2.754, 10.364], [4.335, 9.358, 9.323], [1.894, 6.096, 11.737], [8.556, 4.02, 8.49], [9.779, 0.637, 7.677], [5.191, 1.304, 12.568], [1.22, 8.663, 12.011], [2.232, 6.563, 5.672], [0.294, 1.999, 10.284], [5.447, 5.307, 9.594], [9.425, 0.722, 12.287], [8.532, 3.213, 9.85], [9.18, 2.095, 13.135], [7.074, 5.351, 5.242], [8.817, 5.601, 8.813], [9.396, 3.39, 12.163], [9.993, 3.36, 6.004], [0.291, 4.593, 10.073], [2.262, 0.566, 11.17], [3.708, 4.437, 5.717], [0.703, 9.993, 9.428], [3.584, 1.677, 6.325], [3.658, 4.892, 13.111], [7.146, 3.866, 5.91], [3.256, 4.225, 10.44], [3.327, 8.849, 10.501], [8.701, 9.856, 9.986], [2.548, 9.558, 11.746], [5.812, 2.971, 5.68], [0.866, 2.77, 19.74], [0.784, 6.637, 23.705], [7.788, 6.636, 23.698], [4.287, 0.018, 22.228], [6.037, 2.682, 23.328], [7.787, 0.019, 22.229], [6.037, 4.153, 21.935], [9.539, 6.681, 21.742], [9.536, 2.682, 23.335], [2.878, 2.947, 17.886], [4.186, 9.487, 18.255], [9.772, 0.372, 17.906], [2.795, 8.936, 15.061], [6.038, 6.68, 21.742], [9.538, 4.153, 21.944], [4.334, 4.195, 18.644], [5.966, 5.841, 18.103], [4.309, 5.635, 20.11], [0.807, 9.441, 18.133], [7.788, 5.267, 22.225], [7.783, 3.83, 23.755], [0.747, 5.516, 20.104], [0.787, 5.269, 22.231], [7.539, 4.338, 18.293], [3.96, 3.036, 20.138], [9.82, 5.567, 17.906], [0.854, 4.228, 18.378], [2.667, 1.658, 19.663], [6.062, 8.715, 18.103], [6.006, 3.18, 18.333], [2.534, 1.433, 21.746], [2.536, 9.406, 21.944], [9.704, 1.447, 19.682], [0.856, 0.182, 20.003], [4.269, 9.67, 16.104], [0.785, 0.02, 22.231], [6.039, 1.43, 21.745], [6.052, 7.11, 19.678], [2.533, 6.684, 21.747], [6.656, 5.226, 13.597], [4.287, 5.268, 22.226], [8.943, 2.949, 18.609], [4.289, 6.634, 23.701], [0.767, 8.031, 19.666], [9.536, 9.404, 21.939], [4.288, 3.827, 23.753], [4.075, 0.201, 19.828], [6.038, 9.402, 21.938], [7.963, 9.596, 18.22], [8.032, 0.252, 19.887], [7.84, 5.5, 20.018], [0.786, 1.387, 23.706], [0.55, 2.851, 16.852], [9.571, 6.854, 19.556], [2.537, 2.681, 23.331], [1.013, 9.042, 15.921], [7.785, 9.078, 23.756], [0.784, 9.079, 23.756], [2.58, 8.303, 17.956], [2.279, 0.482, 17.727], [2.532, 6.898, 19.624], [2.536, 7.932, 23.332], [4.288, 9.076, 23.755], [0.787, 3.83, 23.758], [2.881, 6.967, 14.861], [7.787, 1.387, 23.705], [4.258, 8.075, 19.774], [4.286, 1.385, 23.7], [2.537, 4.154, 21.942], [9.536, 1.433, 21.748], [6.037, 7.93, 23.328], [9.536, 7.931, 23.328], [10.147, 6.85, 12.983], [9.546, 8.282, 17.792], [2.492, 5.455, 18.186], [5.664, 3.383, 13.882], [6.162, 10.133, 14.368], [2.083, 1.949, 16.678], [10.381, 6.827, 15.646], [1.655, 4.692, 14.869], [7.654, 4.234, 16.307], [7.573, 9.392, 12.389], [8.395, 7.095, 15.025], [7.449, 0.054, 16.471], [6.304, 6.387, 15.754], [10.328, 2.273, 14.271], [7.882, 8.029, 19.713], [5.997, 8.013, 14.163], [1.436, 3.025, 14.139], [8.854, 2.047, 16.268], [2.541, 1.98, 15.018], [7.748, 7.025, 12.731]]}, "structure_after_r2SCAN": {"cell_angstrom": [10.5, 10.5, 29.0], "elements": "Si Si Si Si O Si O O O O O O O O Si O Si O O O O Si Si O Si O Si Si O Si O Si O O Si O O Si Si O Si O O O Si O Si O O O O O O O O Si O O O Si O O O O O O Si O O O Si O O O O Hf Hf Hf O O Hf O Hf O Hf O O Hf O O Hf Hf O O Hf Hf O O Hf Hf O O O O Hf O O Hf O Hf O O Hf O O O O O O O Hf O O O O Hf Hf O O O O O Hf Hf O O O O O O O O Hf Hf O O O La La Al La O O O O O La O O O Al La O La", "tags": "10110101010010101001100110010000001010010001110011011111001011010101111012222222211112211112212111111122111221212121221211121121221112221212222211111111111111111111", "positions_angstrom": [[5.649, 1.293, 10.98], [0.029, 0.477, 6.233], [2.615, 4.556, 11.824], [1.379, 0.916, 9.85], [0.359, 4.674, 5.594], [9.99, 3.314, 10.627], [9.82, 3.483, 7.616], [1.658, 3.354, 12.272], [0.684, 6.24, 7.803], [7.252, 1.133, 10.895], [0.181, 1.954, 5.581], [3.672, 9.9, 7.885], [10.524, 7.143, 10.25], [10.15, 7.222, 5.605], [4.604, 3.902, 9.53], [7.643, 7.976, 5.682], [10.372, 5.943, 9.178], [6.54, 6.491, 7.481], [8.519, 3.264, 5.313], [5.06, 0.083, 10.038], [3.341, 9.478, 13.1], [5.299, 6.483, 8.492], [2.772, 0.63, 7.283], [4.443, 4.516, 15.566], [8.219, 10.408, 11.263], [7.267, 3.893, 7.535], [9.726, 9.904, 8.754], [3.222, 5.024, 14.616], [4.418, 3.445, 7.984], [9.18, 8.419, 6.109], [9.658, 9.838, 5.433], [4.358, 3.107, 6.414], [4.987, 6.878, 5.402], [2.139, 1.494, 8.512], [0.695, 7.075, 11.758], [1.559, 10.446, 6.441], [7.932, 1.639, 13.734], [0.732, 6.16, 6.173], [6.57, 6.749, 5.892], [5.245, 8.017, 9.08], [3.713, 6.039, 6.065], [9.44, 8.628, 7.728], [3.912, 6.239, 7.669], [5.366, 2.733, 10.3], [4.312, 9.337, 9.314], [1.951, 6.045, 11.789], [8.556, 4.02, 8.49], [9.779, 0.637, 7.677], [5.263, 1.317, 12.538], [1.226, 8.581, 12.07], [2.232, 6.563, 5.672], [0.313, 2.034, 10.187], [5.482, 5.302, 9.58], [9.533, 0.566, 11.954], [8.541, 3.238, 9.858], [9.318, 1.851, 12.919], [7.074, 5.351, 5.242], [8.817, 5.601, 8.813], [9.422, 3.279, 12.143], [9.993, 3.36, 6.004], [0.289, 4.623, 10.08], [2.234, 0.522, 11.178], [3.708, 4.437, 5.717], [0.672, 9.993, 9.46], [3.584, 1.677, 6.325], [3.722, 4.632, 13.071], [7.146, 3.866, 5.91], [3.262, 4.245, 10.366], [3.236, 8.794, 10.407], [8.585, 9.745, 9.84], [2.528, 9.491, 11.697], [5.812, 2.971, 5.68], [1.05, 2.361, 19.287], [0.989, 6.187, 23.242], [7.992, 6.187, 23.235], [4.492, -0.432, 21.764], [6.241, 2.233, 22.865], [7.991, -0.43, 21.766], [6.241, 3.703, 21.472], [9.743, 6.232, 21.279], [9.74, 2.232, 22.871], [2.994, 2.609, 17.434], [4.377, 9.095, 17.939], [9.922, -0.094, 17.524], [2.875, 8.597, 14.842], [6.242, 6.231, 21.279], [9.742, 3.704, 21.481], [4.522, 3.856, 18.035], [6.18, 5.465, 17.622], [4.519, 5.215, 19.609], [0.98, 9.023, 17.799], [7.992, 4.818, 21.762], [7.987, 3.38, 23.292], [0.936, 5.067, 19.637], [0.992, 4.82, 21.767], [7.722, 3.976, 17.68], [4.251, 2.654, 19.566], [9.945, 5.113, 17.462], [1.061, 3.826, 17.909], [2.899, 1.327, 19.241], [6.226, 8.23, 17.686], [6.142, 2.828, 17.502], [2.738, 0.984, 21.282], [2.74, 8.956, 21.481], [9.887, 1.057, 19.251], [1.033, -0.244, 19.568], [4.475, 9.192, 15.806], [0.989, -0.43, 21.768], [6.243, 0.98, 21.282], [6.244, 6.661, 19.257], [2.737, 6.234, 21.284], [6.567, 5.217, 13.484], [4.491, 4.819, 21.763], [8.981, 2.499, 18.21], [4.493, 6.185, 23.238], [0.95, 7.58, 19.262], [9.74, 8.955, 21.476], [4.492, 3.378, 23.29], [4.273, -0.173, 19.459], [6.242, 8.952, 21.475], [8.127, 9.165, 17.851], [8.215, -0.18, 19.483], [8.018, 5.056, 19.527], [0.991, 0.938, 23.242], [0.683, 2.336, 16.515], [9.73, 6.397, 19.14], [2.741, 2.232, 22.868], [1.076, 8.66, 15.618], [7.99, 8.629, 23.292], [0.988, 8.63, 23.293], [2.778, 7.926, 17.564], [2.51, 0.075, 17.333], [2.727, 6.485, 19.191], [2.74, 7.483, 22.869], [4.492, 8.627, 23.292], [0.991, 3.38, 23.295], [3.158, 6.655, 14.735], [7.991, 0.937, 23.241], [4.45, 7.67, 19.397], [4.49, 0.936, 23.237], [2.741, 3.705, 21.479], [9.74, 0.983, 21.285], [6.242, 7.481, 22.865], [9.74, 7.481, 22.865], [10.084, 6.695, 12.857], [9.713, 7.838, 17.446], [2.661, 5.108, 17.717], [6.083, 3.278, 14.123], [6.092, 10.068, 14.057], [2.239, 1.52, 16.3], [10.191, 6.523, 15.348], [1.74, 4.383, 14.814], [7.975, 3.752, 15.731], [7.574, 9.333, 12.242], [8.155, 7.035, 14.9], [7.507, -0.336, 16.17], [5.946, 6.668, 15.501], [10.517, 1.89, 13.992], [8.054, 7.603, 19.329], [5.844, 7.933, 13.643], [1.56, 2.762, 13.93], [9.029, 1.517, 15.938], [2.713, 1.672, 14.664], [7.636, 6.945, 12.538]]}, "run_times": ["melt and quench of 2 cells with the learned potential PET-MAD, 64 runs (164 atoms): 2,437 to 4,564 s each on 4 vCPUs (AMD EPYC, Intel Xeon).", "r²SCAN relaxation, 128 runs (164 atoms): 139 to 1,220 s each on 16 vCPUs (AMD EPYC, Intel Xeon).", "HSE06 single point, 4 runs (164 atoms): 522 to 1,167 s each on 16 vCPUs (AMD EPYC, Intel Xeon)."]}